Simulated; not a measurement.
{"formula": "CsGaS2", "space_group": "C2/c", "property": "orbital make-up of the electronic states", "method": {"name": "r²SCAN+rVV10, with Löwdin's projections of the states", "program": "our DFT code", "known_error": "In our tests on 61 crystals, our DFT code and VASP agreed within 0.05 eV on a centre and 1 point on a share nine times in ten, but another choice of orbitals often changes a share by 10 to 60% of itself, and typically moves a centre by 0.1 eV, or by 0.3 for an early metal's d and 0.7 for a metal's p."}, "notes": ["Our DFT code projects the states on free atoms' orbitals, made orthogonal by Löwdin's method, and our own script averages over energy, so counts and shares are approximate.", "A shell's centre is the mean energy of the middle 80% of its filled states, over all its element's atoms, and its marks are the means around their 10% and 90% points. Its count includes its share of the bonds, so a formally empty shell has one too.", "Energies are from the valence-band top, and states are counted down to −17 eV. A shell may have gaps between its marks, so its centre is a mean and needn't be a level. Weight in a distant band can pull a mark far out, and the centre too.", "The shares of the highest filled and the lowest empty state are means over any states that are degenerate with them. Those within 0.3 eV can differ, since a flatter band nearby can outweigh that state.", "The rest of the states lies in shells that aren't named, such as most elements' outer s, or in no orbital, as between the atoms. Most metals' empty p shells aren't projected on, so their neighbours' counts and shares take in part of that weight.", "The empty d shell of Cs isn't projected on, so the other atoms' shares take in part of that weight.", "These states are calculated without spin–orbit coupling, which would split Cs 5p.", "The remaining notes are on the crystal's structure and ground state.", "A real form can lie above another if it is made at high pressure or temperature. DFT can also misrank two forms, as r²SCAN puts rutile above anatase, and hcp Co above bcc.", "The gap in r²SCAN+rVV10 is typically 20 to 30% too narrow, by our tests."], "structure": {"cell": {"a": 7.338, "b": 12.148, "c": 5.9, "beta": 113.45}, "sites": [["Cs", "4e", 0, 0.1443, 0.25], ["Ga", "4e", 0, 0.5033, 0.25], ["S", "8f", 0.1829, 0.3983, 0.0956]], "relaxed_in": "r²SCAN+rVV10", "starting_structure": "a measured one from the Crystallography Open Database"}, "values": {"filled_shells": {"Cs 5p": {"electrons_per_atom": 6.0, "centre_eV": -7.45, "lower_mark_eV": -7.7, "upper_mark_eV": -7.2}, "Ga 4s": {"electrons_per_atom": 0.9, "centre_eV": -6.81, "lower_mark_eV": -12.8, "upper_mark_eV": -4.3}, "Ga 4p": {"electrons_per_atom": 1.7, "centre_eV": null, "lower_mark_eV": null, "upper_mark_eV": -1.5}, "S 3p": {"electrons_per_atom": 4.8, "centre_eV": -1.48, "lower_mark_eV": -4.3, "upper_mark_eV": -0.3}}, "shares_within_0.3_eV_of_the_valence_band_top_percent": {"S 3p": 97, "the rest": 3}, "shares_within_0.3_eV_of_the_conduction_band_bottom_percent": {"Ga 4s": 39, "S 3p": 30, "Ga 4p": 5, "the rest": 27}, "shares_of_the_highest_filled_state_percent": {"S 3p": 98, "the rest": 1}, "shares_of_the_lowest_empty_state_percent": {"Ga 4s": 41, "S 3p": 28, "Ga 4p": 2, "the rest": 29}}, "ground_state": {"method": "r²SCAN+rVV10", "program": "our DFT code", "energy_above_hull_meV_per_atom": 26, "magnetic_order": "none"}, "notes_on_the_results": {"notes": ["Part of Ga 4p lies far down, among the s bands, which pull its lower mark down to −12.0 eV, and can pull its centre too, which comes out at −5.71 eV, so neither is given as a value.", "The highest energy at which Cs 5p holds most of the states is −7.24 eV, and the next band begins 1.75 eV above that.", "The remaining notes are on the crystal's structure and ground state.", "The crystal lies 26 meV per atom above another structure of this formula, one from OQMD in space group C2/c too but with its atoms arranged differently."]}, "run_times": {"this_property": ["Our DFT code, r²SCAN+rVV10 single point with density of states (8 atoms, 5×5×5 k-mesh, 10×10×10 k-mesh for the density of states): 23 s on 16 vCPUs (AMD EPYC)."]}}